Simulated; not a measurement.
{"formula": "TiSn7O16", "space_group": "Immm", "property": "point defect", "of": {"defect": "Sb on Sn's site", "site": ["Sn", "4j", 0.5, 0, 0.3757]}, "method": {"name": "DD-RSH-CAM supercell at one k-point, with the atoms held where r²SCAN left them after a search in PBEsol, and corrected for its size", "program": "Our DFT code for the hybrid's energies, with VASP 6.6.1 for the search and the defect's orbitals, our DFT code for the band gap and the permittivities, and pydefect 0.10.1 for the correction", "known_error": "Seventeen donors' levels were 0.19 eV from measured ones on average, but the six deeper than 0.1 eV were 0.4 off and the worst 1.7. Those checks against measurement, and any on this hybrid's levels in the notes, took its energies from VASP, and weren't repeated with our DFT code's, which are used here."}, "notes": ["Only the nearest neighbours are listed, so longer bonds may be left out.", "The remaining notes are on the crystal's structure and ground state.", "The gap in r²SCAN is typically 20 to 30% too narrow, by our tests."], "structure": {"cell": {"a": 6.7, "b": 6.708, "c": 12.692}, "sites": [["Ti", "2a", 0, 0, 0], ["Sn", "2c", 0.5, 0.5, 0], ["Sn", "4i", 0, 0, 0.2474], ["Sn", "4j", 0.5, 0, 0.1236], ["Sn", "4j", 0.5, 0, 0.3757], ["O", "4e", 0.2988, 0, 0], ["O", "4f", 0.1955, 0.5, 0], ["O", "8l", 0, 0.1904, 0.1189], ["O", "8l", 0, 0.1944, 0.374], ["O", "8m", 0.3058, 0, 0.2499]], "relaxed_in": "r²SCAN", "starting_structure": "an ordered model of a disordered alloy, made by putting other elements into a structure from the Materials Project or the Crystallography Open Database and relaxing it with the learned potential PET-OMat"}, "values": {"host_band_gap_eV": 4.57, "stable_charges": [1, 0], "further_charges_may_be_stable": true, "transition_levels": [{"charges": "+1/0", "above_valence_band_eV": 3.92, "below_conduction_band_eV": 0.65}]}, "ground_state": {"method": "r²SCAN", "program": "our DFT code", "energy_above_hull_meV_per_atom": 15, "magnetic_order": "none"}, "notes_on_the_results": {"notes": ["Charges from +1 to −1 were calculated, in a supercell of 96 atoms whose images lie 9.5 Å apart. There, at one mean-value k-point, away from Γ, VASP relaxed ten defect structures with PBEsol, and then, with r²SCAN, the best at each charge that the defect held. A relaxation stops, often at its first step in the second functional, once it is predicted to gain under 4 meV more in the first or 8 meV in the second, and that gain is counted. One that runs out of steps may have up to 50 meV left. The size correction (after Kumagai and Oba) uses a static permittivity of 13.3 to 18.1 by axis. Of three sites it is on the one that is lowest at a charge of +1, by 0.00 and 0.00 eV in PBEsol. Its other charges were started only there, and on another site its levels may differ. Of the four sites that Sn has, only three were calculated.", "VASP then ran DD-RSH-CAM on four of the defect's structures and on the perfect cell, with the atoms held. Those are the states that were stable in r²SCAN or might become so, and the hybrid hasn't tested any other charge. The valence-band top is the perfect cell's highest level, moved by r²SCAN's step from its k-point to the true top, and the gap of 4.6 eV is DD-RSH-CAM's by our DFT code. These values leave out spin–orbit coupling, which hardly changes the ground state's gap. DD-RSH-CAM's share of exact exchange falls from 100% at short range to 23% at long range, which is the inverse of the crystal's electronic permittivity, and is half way between at 0.3 Å. Where a band edge is made of d levels whose shell isn't full, DD-RSH-CAM's gap can be far too wide: by 1 to 3 eV in the monoxides from MnO to NiO (Liu et al., 2020, J. Phys.: Condens. Matter 32, 015502). In our tests it is 0.7 eV too wide in TiO₂, whose shell is empty, and in LiCoO₂, whose cobalt has no moment, it is 6.5 eV where HSE06 gives 4.2. Our DFT code then ran each of VASP's DD-RSH-CAM supercells again, with its own PAW files, starting from VASP's spins, and sought no other spin. The hybrid's energies and forces, the potentials for its size corrections and the perfect cell's levels are all our DFT code's. VASP's runs give only the shapes and heights of the defect's orbitals, which decide whether a state counts, and the atoms' shares of the spin.", "As the Fermi level rises through the gap, the defect's charge goes from +1 to 0. (+1/0) lies 3.92 eV above the valence-band top and 0.65 eV below the conduction-band bottom. No negative state was found to be stable in the gap (but no starting structure put a second electron into the first one's distortion).", "Counting from the valence-band top, the study from r²SCAN's energies, in HSE06's gap of 3.4 eV, has (+1/0) at 2.90 eV. That puts (+1/0) 0.49 eV below HSE06's conduction-band bottom. That study's energy at a charge of 0 isn't plain r²SCAN's, whose self-interaction tends to spread a carrier. The trapped electron's energy is taken from its orbital, as calculated in the same structure without that carrier. That study's figures are by VASP.", "At a charge of +1, it has 6 O at 2.00 Å, where Sn had 6 O at 2.05 to 2.08 Å. At a charge of 0, with one unpaired electron and 90% of the atoms' spin on one Ti, it has 6 O at 1.97 to 2.01 Å, where Sn had 6 O at 2.05 to 2.08 Å.", "With self-interaction taken out, the study in r²SCAN traps an electron 0.49 eV from the conduction-band bottom, at a charge of 0. Methods can differ by half an eV or more on such a carrier, even on one structure.", "At a charge of −1 the extra electrons spread widely from each of the search's usual starting structures that settled in PBEsol, whose conduction band lies too low. So four distorted starting structures were relaxed again at a k-point where that band lies 0.15 eV higher. The lowest structure that kept those electrons localised was relaxed in r²SCAN at the usual k-point, and kept them there too."]}, "run_times": {"this_property": ["Our DFT code, r²SCAN DFPT permittivity and Born charges with their ground state (24 atoms, 72 k-points, further k-points of its own for the field's response): 33 s on 16 vCPUs (AMD EPYC).", "Our DFT code, RPA@r²SCAN dielectric matrix at one q-point with its ground state (24 atoms, 4 k-points, 1,190 empty bands, 150 eV screening cutoff): 45 s on 16 vCPUs (AMD EPYC).", "Our DFT code, DD-RSH-CAM single point (24 atoms, 32 k-points): 82 s on 16 vCPUs (AMD EPYC).", "Our DFT code, r²SCAN single point (24 atoms, 32 k-points): 19 s on 4 vCPUs (Intel Xeon).", "Our DFT code, HSE06 single point (24 atoms, 32 k-points): 62 s on 16 vCPUs (AMD EPYC).", "Our DFT code, r²SCAN single point with band energies (24 atoms, 75 k-points, bands at 4 k-points): 23 s on 4 vCPUs (Intel Xeon).", "Our DFT code, r²SCAN DFPT Γ-point phonons, permittivity and Born charges with their ground state (24 atoms, 72 k-points, further k-points of its own for the field's response): 95 s on 16 vCPUs (AMD EPYC).", "pydefect, finite-size charge corrections, 22 runs: 2 to 4 s each on 4 vCPUs, summing to 61 s.", "Our DFT code, DD-RSH-CAM single point of a supercell, 5 runs (96 atoms, 1 k-point): from 5.5 min to 41 min (spin-polarised) on 4 vCPUs (Intel Xeon), summing to 89 min.", "Its runs, timed or not, include those on the perfect crystal, and the semilocal search for the defect's structures."]}}